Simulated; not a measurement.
{"formula": "Y5SnTe5", "space_group": "C2/m", "property": "orbital make-up of the electronic states", "method": {"name": "r²SCAN+rVV10, with Löwdin's projections of the states", "program": "our DFT code", "known_error": "In our tests on 61 crystals, our DFT code and VASP agreed within 0.05 eV on a centre and 1 point on a share nine times in ten, but another choice of orbitals often changes a share by 10 to 60% of itself, and typically moves a centre by 0.1 eV, or by 0.3 for an early metal's d and 0.7 for a metal's p."}, "notes": ["Our DFT code projects the states on free atoms' orbitals, made orthogonal by Löwdin's method, and our own script averages over energy, so counts and shares are approximate.", "A shell's centre is the mean energy of the middle 80% of its filled states, over all its element's atoms, and its marks are the means around their 10% and 90% points. Its count includes its share of the bonds, so a formally empty shell has one too.", "Energies are from the Fermi level, and states are counted down to −17 eV. A shell may have gaps between its marks, so its centre is a mean and needn't be a level. Weight in a distant band can pull a mark far out, and the centre too.", "Densities of states are of both spins, and are converged to about 5%, except beside narrow peaks and in dips. Those at the Fermi level are averaged over about 0.1 eV, so beside a steep edge they take in its tail.", "The rest of the states lies in shells that aren't named, such as most elements' outer s, or in no orbital, as between the atoms. Most metals' empty p shells aren't projected on, so their neighbours' counts and shares take in part of that weight.", "The d shell of Y is wide enough to take in part of the neighbours' states, so its weight in the filled states and at the Fermi level can be too high.", "These states are calculated without spin–orbit coupling, which would split Sn 5p and Te 5p."], "structure": {"cell": {"a": 13.737, "b": 6.152, "c": 8.669, "beta": 108.42}, "sites": [["Y", "2a", 0, 0, 0], ["Y", "4i", 0.3382, 0, 0.168], ["Y", "4i", 0.3381, 0, 0.6703], ["Sn", "2b", 0, 0.5, 0], ["Te", "2d", 0, 0.5, 0.5], ["Te", "4i", 0.1663, 0, 0.8298], ["Te", "4i", 0.1671, 0, 0.3368]], "relaxed_in": "r²SCAN+rVV10", "starting_structure": "a calculated one from the Alexandria database"}, "values": {"filled_shells": {"Y 4d": {"electrons_per_atom": 2.0, "centre_eV": null, "lower_mark_eV": null, "upper_mark_eV": -1.0}, "Sn 5s": {"electrons_per_atom": 1.4, "centre_eV": -7.63, "lower_mark_eV": -7.8, "upper_mark_eV": -6.2}, "Sn 5p": {"electrons_per_atom": 3.3, "centre_eV": -1.91, "lower_mark_eV": -4.0, "upper_mark_eV": -1.3}, "Te 5s": {"electrons_per_atom": 1.7, "centre_eV": -12.02, "lower_mark_eV": -12.4, "upper_mark_eV": -11.4}, "Te 5p": {"electrons_per_atom": 4.6, "centre_eV": -3.64, "lower_mark_eV": -4.8, "upper_mark_eV": -2.2}}, "states_at_the_fermi_level_per_eV_per_atom": 0.22, "mean_states_per_eV_per_atom_in_ranges_from_the_fermi_level": {"−1.5 to 0 eV": 0.18, "−0.3 to 0 eV": 0.19, "0 to 0.3 eV": 0.27, "0 to 1.5 eV": 0.51}, "shares_at_the_fermi_level_percent": {"Y 4d": 83, "Te 5p": 8, "Sn 5p": 4, "the rest": 5}, "states_at_the_fermi_level_per_eV_per_atom_of_its_element": {"Y 4d": 0.39, "Sn 5s": 0.001, "Sn 5p": 0.087, "Te 5s": 0.001, "Te 5p": 0.04}}, "ground_state": {"method": "r²SCAN+rVV10", "program": "our DFT code", "energy_above_hull_meV_per_atom": 0, "magnetic_order": "none"}, "notes_on_the_results": {"notes": ["Part of Y 4d lies far down, among the s bands, which pull its lower mark down to −8.7 eV, and can pull its centre too, which comes out at −3.28 eV, so neither is given as a value.", "Within 1.5 eV of the Fermi level the density of states, per eV and atom and averaged over about 0.1 eV, is highest (1.00) at the upper end of that range. Within 1.5 eV of the Fermi level it is lowest (0.018) at −0.75 eV."]}, "run_times": {"this_property": ["Our DFT code, r²SCAN+rVV10 single point with density of states (11 atoms, 245 k-points, 1,152-point k-mesh for the density of states): 69 s on 16 vCPUs (AMD EPYC)."]}}